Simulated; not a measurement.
{"formula": "Mg5ZnN4", "space_group": "Pmmn", "property": "infrared spectrum", "method": {"name": "r²SCAN, from the harmonic vibrations at Γ and the Born charges", "program": "dft", "known_error": "In our tests of r²SCAN on 200 measured infrared and Raman lines of 41 crystals, half of the frequencies were within 1.6% and nine in ten within 7%, soft ones worst, but no intensity was compared with a measurement."}, "notes": ["By symmetry, the optical modes are 9Ag + 5B1g + 8B2g + 8B3g, seen in Raman spectra alone; 8B1u + 7B2u + 7B3u, seen in infrared spectra alone; and 5Au, seen in neither.", "Only a few kinds of bond are examined in naming a mode's motion, so it may also stretch others.", "The lines are at their harmonic, transverse frequencies. Stability away from Γ wasn't calculated. Intensities are areas, averaged over directions and for a mole of the formula as it's written. A relative one has the largest as 100, and is null where symmetry forbids the line. Brackets give the direction of the field that is absorbed. Only the main shares of the kinetic energy are given.", "The remaining notes are on the crystal's structure and ground state.", "The gap in r²SCAN is typically 20 to 30% too narrow, by our tests."], "values": {"infrared_active_lines": 22, "strongest_line_cm-1": 419, "its_intensity_km_per_mol": 1527, "total_intensity_km_per_mol": 7890, "highest_polar_longitudinal_frequency_cm-1": 686, "lines": [{"frequency_cm-1": 127, "symmetry": "B2u (∥ b)", "relative_intensity": 29, "raman_active": false, "kinetic_energy": "Mg 79%, N 20%"}, {"frequency_cm-1": 127, "symmetry": "Ag", "relative_intensity": null, "raman_active": true, "kinetic_energy": "Zn 96%"}, {"frequency_cm-1": 136, "symmetry": "B3g", "relative_intensity": null, "raman_active": true, "kinetic_energy": "Zn 51%, Mg 44%"}, {"frequency_cm-1": 151, "symmetry": "Au", "relative_intensity": null, "raman_active": false, "kinetic_energy": "Mg 87%"}, {"frequency_cm-1": 158, "symmetry": "B1u (∥ c)", "relative_intensity": 0, "raman_active": false, "kinetic_energy": "Zn 70%, Mg 25%"}, {"frequency_cm-1": 161, "symmetry": "B2g", "relative_intensity": null, "raman_active": true, "kinetic_energy": "Zn 72%, Mg 19%"}, {"frequency_cm-1": 172, "symmetry": "B1g", "relative_intensity": null, "raman_active": true, "kinetic_energy": "Mg 88%"}, {"frequency_cm-1": 175, "symmetry": "Au", "relative_intensity": null, "raman_active": false, "kinetic_energy": "Mg 76%, N 24%"}, {"frequency_cm-1": 176, "symmetry": "B3g", "relative_intensity": null, "raman_active": true, "kinetic_energy": "Mg 79%"}, {"frequency_cm-1": 190, "symmetry": "B2u (∥ b)", "relative_intensity": 0, "raman_active": false, "kinetic_energy": "Zn 53%, Mg 44%"}, {"frequency_cm-1": 199, "symmetry": "B3u (∥ a)", "relative_intensity": 0, "raman_active": false, "kinetic_energy": "Zn 55%, Mg 36%"}, {"frequency_cm-1": 214, "symmetry": "B3u (∥ a)", "relative_intensity": 0, "raman_active": false, "kinetic_energy": "Mg 94%"}, {"frequency_cm-1": 222, "symmetry": "B1g", "relative_intensity": null, "raman_active": true, "kinetic_energy": "Mg 99%"}, {"frequency_cm-1": 230, "symmetry": "Au", "relative_intensity": null, "raman_active": false, "kinetic_energy": "Mg 71%, N 29%"}, {"frequency_cm-1": 243, "symmetry": "B2g", "relative_intensity": null, "raman_active": true, "kinetic_energy": "Mg 82%, Zn 17%"}, {"frequency_cm-1": 243, "symmetry": "Ag", "relative_intensity": null, "raman_active": true, "kinetic_energy": "Mg 87%"}, {"frequency_cm-1": 254, "symmetry": "B3g", "relative_intensity": null, "raman_active": true, "kinetic_energy": "Mg 49%, Zn 40%"}, {"frequency_cm-1": 285, "symmetry": "B1u (∥ c)", "relative_intensity": 4, "raman_active": false, "kinetic_energy": "Mg 94%"}, {"frequency_cm-1": 286, "symmetry": "Ag", "relative_intensity": null, "raman_active": true, "kinetic_energy": "Mg 93%"}, {"frequency_cm-1": 289, "symmetry": "B2g", "relative_intensity": null, "raman_active": true, "kinetic_energy": "Mg 84%, N 15%"}, {"frequency_cm-1": 298, "symmetry": "B3u (∥ a)", "relative_intensity": 2, "raman_active": false, "kinetic_energy": "Mg 76%, N 17%"}, {"frequency_cm-1": 324, "symmetry": "B2u (∥ b)", "relative_intensity": 0, "raman_active": false, "kinetic_energy": "Mg 74%, Zn 16%"}, {"frequency_cm-1": 338, "symmetry": "B1u (∥ c)", "relative_intensity": 10, "raman_active": false, "kinetic_energy": "Mg 66%, N 33%"}, {"frequency_cm-1": 350, "symmetry": "B3g", "relative_intensity": null, "raman_active": true, "kinetic_energy": "Mg 50%, N 49%"}, {"frequency_cm-1": 356, "symmetry": "B1u (∥ c)", "relative_intensity": 1, "raman_active": false, "kinetic_energy": "Mg 89%"}, {"frequency_cm-1": 356, "symmetry": "Ag", "relative_intensity": null, "raman_active": true, "kinetic_energy": "Mg 97%"}, {"frequency_cm-1": 370, "symmetry": "B2g", "relative_intensity": null, "raman_active": true, "kinetic_energy": "Mg 73%, N 22%"}, {"frequency_cm-1": 377, "symmetry": "B2u (∥ b)", "relative_intensity": 18, "raman_active": false, "kinetic_energy": "N 92%", "motion": "stretches Mg–N"}, {"frequency_cm-1": 405, "symmetry": "B3g", "relative_intensity": null, "raman_active": true, "kinetic_energy": "N 63%, Mg 37%", "motion": "stretches Mg–N"}, {"frequency_cm-1": 414, "symmetry": "B1g", "relative_intensity": null, "raman_active": true, "kinetic_energy": "Mg 55%, N 45%"}, {"frequency_cm-1": 415, "symmetry": "Au", "relative_intensity": null, "raman_active": false, "kinetic_energy": "N 55%, Mg 45%", "motion": "stretches Mg–N"}, {"frequency_cm-1": 419, "symmetry": "B2u (∥ b)", "relative_intensity": 100, "raman_active": false, "kinetic_energy": "Mg 52%, N 47%", "motion": "stretches Mg–N"}, {"frequency_cm-1": 427, "symmetry": "Ag", "relative_intensity": null, "raman_active": true, "kinetic_energy": "N 94%", "motion": "stretches Mg–N"}, {"frequency_cm-1": 440, "symmetry": "B2g", "relative_intensity": null, "raman_active": true, "kinetic_energy": "Mg 62%, N 36%"}, {"frequency_cm-1": 442, "symmetry": "B3u (∥ a)", "relative_intensity": 46, "raman_active": false, "kinetic_energy": "Mg 48%, N 41%", "motion": "stretches Zn–N and Mg–N"}, {"frequency_cm-1": 449, "symmetry": "B3g", "relative_intensity": null, "raman_active": true, "kinetic_energy": "Mg 77%, N 23%"}, {"frequency_cm-1": 473, "symmetry": "Au", "relative_intensity": null, "raman_active": false, "kinetic_energy": "N 79%, Mg 21%", "motion": "stretches Mg–N"}, {"frequency_cm-1": 480, "symmetry": "B2u (∥ b)", "relative_intensity": 30, "raman_active": false, "kinetic_energy": "Mg 77%, N 22%"}, {"frequency_cm-1": 484, "symmetry": "B3u (∥ a)", "relative_intensity": 76, "raman_active": false, "kinetic_energy": "N 80%, Mg 19%", "motion": "stretches Mg–N"}, {"frequency_cm-1": 486, "symmetry": "B2g", "relative_intensity": null, "raman_active": true, "kinetic_energy": "N 70%, Mg 26%", "motion": "stretches Zn–N and Mg–N"}, {"frequency_cm-1": 495, "symmetry": "B1g", "relative_intensity": null, "raman_active": true, "kinetic_energy": "Mg 55%, N 45%", "motion": "stretches Mg–N"}, {"frequency_cm-1": 498, "symmetry": "B1u (∥ c)", "relative_intensity": 75, "raman_active": false, "kinetic_energy": "N 63%, Mg 37%", "motion": "stretches Mg–N"}, {"frequency_cm-1": 507, "symmetry": "Ag", "relative_intensity": null, "raman_active": true, "kinetic_energy": "N 65%, Mg 32%", "motion": "stretches Zn–N and Mg–N"}, {"frequency_cm-1": 519, "symmetry": "B3u (∥ a)", "relative_intensity": 29, "raman_active": false, "kinetic_energy": "Mg 53%, N 47%"}, {"frequency_cm-1": 528, "symmetry": "Ag", "relative_intensity": null, "raman_active": true, "kinetic_energy": "Mg 65%, N 35%"}, {"frequency_cm-1": 531, "symmetry": "B3g", "relative_intensity": null, "raman_active": true, "kinetic_energy": "N 81%, Mg 18%", "motion": "stretches Mg–N"}, {"frequency_cm-1": 533, "symmetry": "B1u (∥ c)", "relative_intensity": 70, "raman_active": false, "kinetic_energy": "N 86%", "motion": "stretches Mg–N"}, {"frequency_cm-1": 554, "symmetry": "B2u (∥ b)", "relative_intensity": 9, "raman_active": false, "kinetic_energy": "N 83%, Mg 16%", "motion": "stretches Mg–N"}, {"frequency_cm-1": 563, "symmetry": "B1g", "relative_intensity": null, "raman_active": true, "kinetic_energy": "N 97%", "motion": "stretches Mg–N"}, {"frequency_cm-1": 564, "symmetry": "Ag", "relative_intensity": null, "raman_active": true, "kinetic_energy": "N 82%, Mg 18%", "motion": "stretches Mg–N"}, {"frequency_cm-1": 566, "symmetry": "B3g", "relative_intensity": null, "raman_active": true, "kinetic_energy": "N 54%, Mg 45%", "motion": "stretches Mg–N"}, {"frequency_cm-1": 569, "symmetry": "B3u (∥ a)", "relative_intensity": 10, "raman_active": false, "kinetic_energy": "N 78%, Mg 22%", "motion": "stretches Mg–N"}, {"frequency_cm-1": 570, "symmetry": "B2g", "relative_intensity": null, "raman_active": true, "kinetic_energy": "N 63%, Mg 37%", "motion": "stretches Mg–N"}, {"frequency_cm-1": 581, "symmetry": "Ag", "relative_intensity": null, "raman_active": true, "kinetic_energy": "N 99%", "motion": "stretches Zn–N and Mg–N"}, {"frequency_cm-1": 596, "symmetry": "B2g", "relative_intensity": null, "raman_active": true, "kinetic_energy": "N 84%, Mg 16%", "motion": "stretches Mg–N"}, {"frequency_cm-1": 600, "symmetry": "B1u (∥ c)", "relative_intensity": 5, "raman_active": false, "kinetic_energy": "N 84%, Mg 15%"}, {"frequency_cm-1": 626, "symmetry": "B1u (∥ c)", "relative_intensity": 0, "raman_active": false, "kinetic_energy": "N 89%", "motion": "stretches Mg–N and Zn–N"}]}, "structure": {"origin_choice": 2, "cell": {"a": 6.704, "b": 7.053, "c": 5.134}, "sites": [["Mg", "2a", 0.25, 0.25, 0.2218], ["Mg", "8g", 0.0025, 0.0497, 0.7488], ["Zn", "2b", 0.25, 0.75, 0.7751], ["N", "4e", 0.25, 0.0013, 0.0022], ["N", "4f", 0.0007, 0.25, 0.4514]], "relaxed_in": "r²SCAN", "starting_structure": "a calculated one from the Alexandria database"}, "ground_state": {"method": "r²SCAN", "program": "dft", "energy_above_hull_meV_per_atom": 98, "magnetic_order": "none"}, "notes_on_the_results": {"notes": ["The Born charges, as means over directions and each element's atoms, are 1.77 for Mg, 1.69 for Zn and −2.64 for N."]}, "run_times": {"this_property": ["r²SCAN DFPT Γ-point phonons, permittivity and Born charges with their ground state (20 atoms, 72 k-points, 288-point k-mesh for the density and further k-points of its own for the field's response): 62 s on 16 vCPUs (AMD EPYC)."]}}